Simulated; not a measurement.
{"formula": "Mn2PtZn", "space_group": "F-43m", "property": "optical response and colour of a metal", "method": {"name": "r²SCAN", "program": "dft", "known_error": "In our tests on 21 metals, its reflectance near 633 nm missed the measured one by 4 percentage points in the median, but by 19 to 28 in copper, TiN and AuAl₂, and in an earlier test by 38 in VN."}, "notes": ["The spectrum is that of independent particles, without local fields or spin–orbit coupling. The free electrons' damping isn't calculated, but taken as 0.1 eV. The transitions between bands are smeared by 0.1 eV, and their lifetimes, which would smooth peaks and dips, are left out.", "A reflectance is a flat surface's at normal incidence, and the colour is that of its mirror reflection in daylight. They and ε are means over polarisations. The film is free-standing and has that mean ε, and the sunlight is AM1.5G. The sphere is far smaller than the wavelength, and a value for a range is a mean over photon energy. The dip is the lowest clear local minimum from 390 to 750 nm, and its place is only rough.", "These are the figures of the magnetic order that is given, and can change much with that order. The plasma energy and colour can be far off if the moments are false.", "The lowest plasmon is taken as the first energy at which ε₁ rises through zero with an ε₂ under 2, or under 5 if that zero is sharp. The strongest peak of energy loss can lie far higher.", "The remaining notes are on the crystal's structure and ground state.", "r²SCAN can give a metal moments that are too large, or that the real one lacks, and can choose the wrong order.", "r²SCAN's large moments on Mn made several metals' volumes over 5% too large in our tests."], "values": {"unscreened_plasma_energy_of_free_electrons_eV": 5.81, "lowest_plasmon_eV": 5.44, "interband_onset_eV": null, "reflectance_percent": {"450 nm": 40, "550 nm": 46, "633 nm": 46, "650 nm": 47}, "permittivity_at_633_nm": {"ε1": 0.86, "ε2": 14}, "dip_in_reflectance": {"wavelength_nm": 450, "reflectance_percent": 40}, "interband_ε2": {"0.5 eV": 42, "0.75 eV": 25, "1 eV": 12, "1.25 eV": 12, "1.5 eV": 15, "2 eV": 13, "3 eV": 17, "5 eV": 6.7}, "colour_CIELAB": {"L*": 73, "a*": -3, "b*": 4, "C*": 5}, "sunlight_absorbed_by_an_opaque_piece_percent": 43, "daylight_through_a_10_nm_film_percent": 31, "absorption_of_a_small_sphere_in_water_um2_per_um3": {"400 to 700 nm": 16, "700 to 1350 nm": 8.3}, "mean_interband_ε2_from_800_to_2500_nm": 19}, "structure": {"cell": {"a": 6.132}, "sites": [["Mn", "4a", 0, 0, 0], ["Mn", "4c", 0.25, 0.25, 0.25], ["Pt", "4b", 0.5, 0.5, 0.5], ["Zn", "4d", 0.75, 0.75, 0.75]], "relaxed_in": "r²SCAN", "starting_structure": "a calculated one from the Alexandria database"}, "ground_state": {"method": "r²SCAN", "program": "dft", "energy_above_hull_meV_per_atom": 44, "magnetic_order": "ferrimagnetic"}, "notes_on_the_results": {"notes": ["The mean ε₁ first rises through zero at 1.80 eV, but with an ε₂ of 14 that is too damped to count as a plasmon. The lowest zero that is sharp, or has little loss, is the plasmon at 5.44 eV.", "Up to 8 eV, the mean ε₂ of the transitions between bands has local peaks of 15 at 2.3 eV, 18 at 3.1 eV and 8.2 at 6.2 eV. It is already over 1 at 0.3 eV, the lowest energy that is looked at, so no onset is given. A clear window, in which it stays under 1 just above the plasmon, is looked for only where the plasmon lies under 5 eV.", "Between 0.5 and 5 eV, a small sphere of it in water absorbs with its most prominent peak at 2.60 eV, where its cross-section for each volume is 19 μm² per μm³ and ε is 1.8 + 12i. By 5 eV that cross-section has risen further, to 79. The sphere's plasmon needs ε₁ near −3.5 and a small ε₂."]}, "run_times": {"this_property": ["r²SCAN single point with independent-particle optics (4 atoms, 16×16×16 k-mesh, 65 bands, k·p interpolation between the k-points, spin-polarised): 96 s on 4 vCPUs (AMD EPYC)."]}}